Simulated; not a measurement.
{"film": "amorphous Ga–Zn oxide (Ga:Zn = 5:1)", "defect": "one added H", "method": "Plane-wave PAW DFT in VASP 6.6.1, with the potentials In_d, Ga_d_GW, Zn, O and H, at 450 eV, in a periodic amorphous cell of about 72 metal atoms, made self-consistent at the one k-point (¼, ¼, ¼). Each run begins with a rough one in PBEsol, which in a charged cell gives a BRMIX warning, as it starts from neutral atoms. Every run is a single point at a structure that r²SCAN relaxed in our DFT code, in a cell that a learned potential had quenched. A defect's structure is a minimum from a search about one site. It needn't be the lowest there, nor its charge the stable one. The cell has one defect for about 100 O, and a uniform background cancels any charge. Its O are matched to the perfect film's by the least movement, which also names any vacant site, and a distance from the defect is from the nearest of that site and its H. The O K edge is the absorption of X-rays by one O's 1s electron, in the dipole approximation, as the mean of three polarisations. The cell is made self-consistent, without spin, with a whole 1s electron or half of one taken from that O and from the cell, in the meta-GGA r²SCAN or LAK. With that density held, the empty levels are found at four special k-points. A line's energy is its level, plus the cost in total energy of the whole hole in the same functional, plus one constant for each method, which puts crystalline ZnO's highest peak at 537.6 eV, the median of seven published spectra, which span 1.1 eV. Lines are Gaussians, 1 eV wide at half height, and there are no vibrations or excitations of a second electron. Everything is for 528 to 548 eV. The edge is where the cross-section first reaches 0.25 Mb, the mean energy is weighted by it, and a peak is a maximum that stands out by 3% of the highest. An initial-state shift is the depth of r²SCAN's 1s level with no hole, less the mean in the perfect cell. For that, the levels of the half of the atoms that lie furthest from the defect are aligned with the perfect cell's. The O is the hydroxyl's, or at a vacancy the one within 4 Å whose level the vacancy changes most, up or down. It's compared with the O at the same site of the perfect film. A film's spectrum would be the mean over all its O. The initial-state shifts aren't corrected for the charged defect's periodic images or background. In, Ga and Zn count as bonded to O within 2.65, 2.35 and 2.5 Å, and to H within 2.45, 2.2 and 2.25, and H to O within 1.3. Sites with no such form, which can be most of them, give no value. Two sites that lead to one form count once, and a quantity is over those that have it in all its methods.", "film's_making": "The film is modelled by 8 cubic, periodic and stoichiometric cells of 174 atoms, with no surface and no hydrogen of their own. A learned potential cooled each from a melt, at 10 K/ps from 1,900 to 700 K, at no pressure. r²SCAN relaxed the cells to zero pressure, though a cube keeps a shear stress of about 1 GPa, and aged them: it put a vacancy (neutral, and +2) or a proton at each O, or a hydride beside each metal atom, relaxed, undid that and relaxed again, and kept any form that was over 0.04 eV lower with no O–O or metal–metal bond. A wider search can still find lower ones. A sputtered or ALD film isn't made so, and its structure may differ.", "known_errors": "At three sites in r²SCAN with a whole hole, a 3×3×3 mesh in place of the four k-points changed the cross-section by 1% on average, and moved the edge and peaks by at most 0.1 eV, though a faint peak can come or go. No larger cell was tried, and no second code has repeated a spectrum.", "lab_check": "Six measured peaks of crystalline β-Ga₂O₃, In₂O₃ and Mg(OH)₂ were compared with our nearest ones. On the scale that we had fixed beforehand, from the highest peaks of ZnO and MgO, r²SCAN's with a whole hole were 1.0 eV off on average, or 30% of the peaks' spacing, which misses our bar of 15%. That matched different peaks of MgO, so after seeing the spectra we set the scale here on ZnO alone. On it the miss is 0.5 eV (15%) with a whole hole in either functional, which is no fresh test. Half a hole does as well on the oxides, but gives no separate first peak in the hydroxide. The heights weren't checked, and we found no measured spectrum of a film like these or of a defect.", "summary_of": "O K edges", "density_g/cm³": 5.2, "cells": 8, "the change from the perfect film in the edge of a hydroxyl's O at charge +1, in eV": {"values": 33, "how_many_of_those_are_of_a_form_that": {"leaves a lasting rearrangement of the film": 8, "lies over another that a wider search found at its site": 4}, "mean": {"r²SCAN, whole hole": 1.8, "r²SCAN, half a hole": 1.92, "LAK, whole hole": 1.87}, "standard_deviation": {"r²SCAN, whole hole": 0.51, "r²SCAN, half a hole": 0.49, "LAK, whole hole": 0.5}, "least": {"r²SCAN, whole hole": 0.83, "r²SCAN, half a hole": 0.9, "LAK, whole hole": 0.89}, "most": {"r²SCAN, whole hole": 3.08, "r²SCAN, half a hole": 3.08, "LAK, whole hole": 3.09}, "mean_by_the_atom's_neighbours,_or_for_a_hydroxyl's_H_by_its_O's": {"Ga2 (24 values)": {"r²SCAN, whole hole": 1.86, "r²SCAN, half a hole": 1.96, "LAK, whole hole": 1.94}, "Ga2Zn (3 values)": {"r²SCAN, whole hole": 1.49, "r²SCAN, half a hole": 1.75, "LAK, whole hole": 1.48}, "GaZn (4 values)": {"r²SCAN, whole hole": 1.59, "r²SCAN, half a hole": 1.73, "LAK, whole hole": 1.7}}}, "the change from the perfect film in the mean energy of a hydroxyl's O at charge +1, in eV": {"values": 33, "how_many_of_those_are_of_a_form_that": {"leaves a lasting rearrangement of the film": 8, "lies over another that a wider search found at its site": 4}, "mean": {"r²SCAN, whole hole": 0.98, "r²SCAN, half a hole": 1.38, "LAK, whole hole": 1.0}, "standard_deviation": {"r²SCAN, whole hole": 0.28, "r²SCAN, half a hole": 0.28, "LAK, whole hole": 0.29}, "least": {"r²SCAN, whole hole": 0.34, "r²SCAN, half a hole": 0.79, "LAK, whole hole": 0.37}, "most": {"r²SCAN, whole hole": 1.77, "r²SCAN, half a hole": 2.18, "LAK, whole hole": 1.83}, "mean_by_the_atom's_neighbours,_or_for_a_hydroxyl's_H_by_its_O's": {"Ga2 (24 values)": {"r²SCAN, whole hole": 1.06, "r²SCAN, half a hole": 1.46, "LAK, whole hole": 1.09}, "Ga2Zn (3 values)": {"r²SCAN, whole hole": 0.57, "r²SCAN, half a hole": 1.0, "LAK, whole hole": 0.6}, "GaZn (4 values)": {"r²SCAN, whole hole": 0.81, "r²SCAN, half a hole": 1.26, "LAK, whole hole": 0.84}}}, "the edge of a hydroxyl's O at charge +1, in eV": {"values": 33, "how_many_of_those_are_of_a_form_that": {"leaves a lasting rearrangement of the film": 8, "lies over another that a wider search found at its site": 4}, "mean": {"r²SCAN, whole hole": 534.11, "r²SCAN, half a hole": 534.34, "LAK, whole hole": 534.11}, "standard_deviation": {"r²SCAN, whole hole": 0.39, "r²SCAN, half a hole": 0.42, "LAK, whole hole": 0.42}, "least": {"r²SCAN, whole hole": 533.3, "r²SCAN, half a hole": 533.44, "LAK, whole hole": 533.25}, "most": {"r²SCAN, whole hole": 534.91, "r²SCAN, half a hole": 535.28, "LAK, whole hole": 534.89}, "mean_by_the_atom's_neighbours,_or_for_a_hydroxyl's_H_by_its_O's": {"Ga2 (24 values)": {"r²SCAN, whole hole": 534.21, "r²SCAN, half a hole": 534.44, "LAK, whole hole": 534.23}, "Ga2Zn (3 values)": {"r²SCAN, whole hole": 533.65, "r²SCAN, half a hole": 533.98, "LAK, whole hole": 533.55}, "GaZn (4 values)": {"r²SCAN, whole hole": 533.75, "r²SCAN, half a hole": 533.98, "LAK, whole hole": 533.73}}}, "the mean energy of a hydroxyl's O at charge +1, in eV": {"values": 33, "how_many_of_those_are_of_a_form_that": {"leaves a lasting rearrangement of the film": 8, "lies over another that a wider search found at its site": 4}, "mean": {"r²SCAN, whole hole": 539.7, "r²SCAN, half a hole": 540.52, "LAK, whole hole": 539.68}, "standard_deviation": {"r²SCAN, whole hole": 0.28, "r²SCAN, half a hole": 0.28, "LAK, whole hole": 0.3}, "least": {"r²SCAN, whole hole": 539.12, "r²SCAN, half a hole": 539.92, "LAK, whole hole": 539.09}, "most": {"r²SCAN, whole hole": 540.13, "r²SCAN, half a hole": 540.96, "LAK, whole hole": 540.17}, "mean_by_the_atom's_neighbours,_or_for_a_hydroxyl's_H_by_its_O's": {"Ga2 (24 values)": {"r²SCAN, whole hole": 539.77, "r²SCAN, half a hole": 540.6, "LAK, whole hole": 539.76}, "Ga2Zn (3 values)": {"r²SCAN, whole hole": 539.39, "r²SCAN, half a hole": 540.19, "LAK, whole hole": 539.36}, "GaZn (4 values)": {"r²SCAN, whole hole": 539.46, "r²SCAN, half a hole": 540.28, "LAK, whole hole": 539.42}}}}